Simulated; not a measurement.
{"formula": "ZrPt2Zn2", "space_group": "I4/mmm", "property": "optical response and colour of a metal", "method": {"name": "r²SCAN", "program": "dft", "known_error": "In our tests on 21 metals, its reflectance near 633 nm missed the measured one by 4 percentage points in the median, but by 19 to 28 in copper, TiN and AuAl₂, and in an earlier test by 38 in VN."}, "notes": ["The spectrum is that of independent particles, without local fields or spin–orbit coupling. The free electrons' damping isn't calculated, but taken as 0.1 eV. The transitions between bands are smeared by 0.1 eV, and their lifetimes, which would smooth peaks and dips, are left out.", "A reflectance is a flat surface's at normal incidence, and the colour is that of its mirror reflection in daylight. They and ε are means over polarisations. The film is free-standing and has that mean ε, and the sunlight is AM1.5G. The sphere is far smaller than the wavelength, and a value for a range is a mean over photon energy.", "The lowest plasmon is taken as the first energy at which ε₁ rises through zero with an ε₂ under 2, or under 5 if that zero is sharp. The strongest peak of energy loss can lie far higher. Over 8 eV ε₁ often grazes zero, so the plasmon can be many eV wide, and another zero could have counted. Its energy hasn't been tested against measurement."], "structure": {"cell": {"a": 3.575, "c": 13.122}, "sites": [["Zr", "2a", 0, 0, 0], ["Pt", "4e", 0, 0, 0.3974], ["Zn", "4d", 0, 0.5, 0.25]], "relaxed_in": "r²SCAN", "starting_structure": "a calculated one from the Alexandria database"}, "values": {"unscreened_plasma_energy_of_free_electrons_eV": 5.27, "least_unscreened_plasma_energy_over_polarisations_eV": 3.85, "polarisation_of_plasmon_and_onset": "across c", "lowest_plasmon_eV": 13.19, "interband_onset_eV": null, "reflectance_percent": {"450 nm": 46, "550 nm": 52, "633 nm": 52, "650 nm": 52}, "permittivity_at_633_nm": {"ε1": -1.3, "ε2": 16}, "interband_ε2": {"0.5 eV": 56, "0.75 eV": 34, "1 eV": 38, "1.25 eV": 31, "1.5 eV": 16, "2 eV": 15, "3 eV": 10, "5 eV": 9.3}, "plasmonic_quality_−ε1/ε2_at_633_nm": 0.08, "colour_CIELAB": {"L*": 77, "a*": -2, "b*": 6, "C*": 6}, "sunlight_absorbed_by_an_opaque_piece_percent": 40, "daylight_through_a_10_nm_film_percent": 29, "width_of_hyperbolic_range_eV": 0.0, "absorption_of_a_small_sphere_in_water_um2_per_um3": {"400 to 700 nm": 18, "700 to 1350 nm": 5.8}, "mean_interband_ε2_from_800_to_2500_nm": 33}, "ground_state": {"method": "r²SCAN", "program": "dft", "energy_above_hull_meV_per_atom": 80, "magnetic_order": "none"}, "notes_on_the_results": {"notes": ["The free electrons' plasma energy is 5.27 eV (5.8 across c and 3.8 along c). The plasmon is given for light polarised across c, where the crystal conducts best. That polarisation's ε₁ first rises through zero at 2.98 eV, but with an ε₂ of 9.7 that is too damped to count as a plasmon. The lowest zero that is sharp, or has little loss, is the plasmon at 13.19 eV.", "Up to 8 eV, the mean ε₂ of the transitions between bands has a local peak of 15 at 3.8 eV. For light polarised across c, the ε₂ of the transitions between bands is already over 1 at 0.3 eV, the lowest energy that is looked at, so no onset is given. A clear window, in which it stays under 1 just above the plasmon, is looked for only where the plasmon lies under 5 eV.", "At 633 nm, by axis, ε is −4.6 + 16i across c and 5.3 + 14i along c. Depending on the polarisation, it reflects 57% across c and 43% along c, a contrast of 13 points by the unrounded values.", "The absorption of a small sphere of it in water has no strong, clear peak between 0.5 and 5 eV, but rises to 56 μm² per μm³ by 5 eV. The sphere's plasmon needs ε₁ near −3.5 and a small ε₂.", "From 1.52 eV to 2.98 eV, ε₁ is negative for one polarisation and positive for another, and that is the widest of several such stretches. But to count as hyperbolic it has to be larger in size than ε₂ in both, and no such range is 0.05 eV wide. Within that stretch it comes nearest at 2.40 eV, where ε is −5.0 + 13i across c and 6.4 + 14i along c.", "The remaining notes are on the crystal's structure and ground state.", "Another structure of this formula, one from Alexandria in space group P2_1/m, lies 54 meV per atom below the crystal."]}, "run_times": {"this_property": ["r²SCAN single point with independent-particle optics (5 atoms, 800 k-points, 400-point k-mesh for the optics, 80 bands, k·p interpolation between the k-points): 48 s on 4 vCPUs (Intel Xeon)."]}}